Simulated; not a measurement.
{"material": "amorphous Dy₀.₆Si₀.₄O₁.₇ on SiGe₃", "family": "amorphous insulators on silicon, germanium and other cubic channels", "design": {"channel": "SiGe3", "host": "Dy", "guest": "Si", "share": 0.4, "nitrogen": 0}, "what": "one periodic stack of amorphous Dy₀.₆Si₀.₄O₁.₇ and SiGe₃(001), with two interfaces", "formula": "Dy28Ge64O96Si43", "method": "A stack is periodic, with two abrupt interfaces on SiGe₃(001), and has no native oxide, interlayer, hydrogen or fixed charge. The insulator has just enough extra anions to take the electrons of the faces' cut bonds. The channel is an unstrained, ordered cell of eight atoms, and not a random alloy. The insulator was melted and quenched between the faces by the learned potential PET-MAD, with every mass set to 25 u, under restraints that keep the channel whole, its back bonds free of anions, the anions apart and the film unpolarised. Then r²SCAN relaxed it for up to about eight steps at one k-point, with the channel's inner planes held, and lined up the two sides by the potentials at their atoms. The insulator's edges are medians over 6 cells of the glass alone, which PET-MAD quenched and r²SCAN relaxed. They are from PBE0 with 1/ε∞ of exact exchange, in one snapshot of PET-MAD's zero-point and 300 K vibrations. The channel's edges are HSE06's at r²SCAN's lattice, with the valence edge raised as spin–orbit coupling raises r²SCAN's. The code is our DFT code, but for the channel's lattice and spin–orbit shift and the glass's ε∞, which are VASP's.", "check_against_measurements": {"summary": "This method failed its check, against internal photoemission from one group on 12 channels and photoemission from seven groups on silicon. Between channels, a change in the insulator's conduction edge over the channel's valence edge was 0.68 eV off (root mean square), where 0.5 was allowed and predicting no change gives 0.70. A change of insulator was 0.69 eV off for electrons, against 0.64, and 0.87 for holes, against 0.92. Without silica, both were about twice as far off as predicting no change. Against internal photoemission, the conduction edges of insulators other than silica lay 0.5 eV too low on silicon, on average, and 0.5 eV too high on germanium. Barriers for holes were 0.7 eV too high on average, and Al₂O₃'s and HfO₂'s on silicon 0.9 to 2.3 eV too high. Nine of the alloy channels weren't compared, SiGe among them. The channel's gap, which the barrier for electrons subtracts, is unchecked, as are the density, the permittivity and the bonds.", "properties": {}}, "known_limit": "Where our DFT code holds a lanthanide's 4f shell in the core, it uses pslibrary's PAW files with an added f projector. That projector was set by agreement with VASP, so a repeat in VASP isn't wholly independent.", "caveats": ["The potential feels no long-range field, and it sets where the ions near the interface end up, and so the interface's dipole. Melting eight pairs again in r²SCAN moved their mean barriers by up to 0.7 eV, and the standard errors leave that out.", "A stack has a gap if r²SCAN gives it over 0.3 eV at its one k-point. The others are averaged in, and the mean is unsound if they are the majority.", "The learned potential treated Dy as Y. DFT has Dy with its 4f shell in the core, so the edges leave out any 4f levels.", "By our own rule, a cell is partly crystallised if its cations' strongest Bragg peak is over half a perfect crystal's. Glassy ones have 0.15 to 0.4 of it, and some lie between.", "The hybrid's gaps of these glasses can miss those of real films by about 2 eV either way. Silica's is 9.9 eV against a measured 8.9 (Afanas'ev and Stesmans, 2000)."], "this_stack": {"electron_barrier_ev": 2.476, "hole_barrier_ev": 3.627, "r2scan_gap_at_one_k_point_ev": 1.127}, "mean_of_all_stacks": {"electron_barrier_ev": 2.967, "hole_barrier_ev": 3.135, "percent_with_a_gap": 60.0}, "partly_crystallised": false, "strongest_bragg_peak_of_the_cations": 0.201, "mean_atom_of_the_channel_faces": {"bonds_to_insulator_anions": 2.062, "bonds_to_insulator_cations": 0.0, "bonds_along_the_face": 0.0, "share_with_under_four_bonds": 0.0}, "largest_force_left_ev_angstrom": 0.083, "quench_ps": 13.8, "structure_from_learned_potential": {"lattice_angstrom": [[11.229, 0.0, 0.0], [0.0, 11.229, 0.0], [0.0, 0.0, 32.157]], "sites_fractional": [["Ge", 0.9884, 0.9975, 0.4353], ["Ge", 0.2767, 0.2963, 0.4399], ["Ge", 0.0232, 0.5499, 0.4382], ["Ge", 0.2428, 0.7464, 0.4336], ["Ge", 0.5412, 0.0388, 0.4391], ["Ge", 0.7582, 0.2475, 0.4299], ["Ge", 0.5083, 0.4861, 0.4357], ["Ge", 0.7669, 0.7966, 0.4347], ["Ge", 0.3775, 0.1354, 0.398], ["Ge", 0.3827, 0.6247, 0.3939], ["Ge", 0.881, 0.124, 0.3872], ["Ge", 0.8723, 0.6403, 0.393], ["Si", 0.1337, 0.398, 0.395], ["Si", 0.1308, 0.887, 0.3926], ["Si", 0.6373, 0.3805, 0.3891], ["Si", 0.6295, 0.8961, 0.3907], ["Si", 0.2565, 0.0072, 0.3516], ["Si", 0.2551, 0.5069, 0.3493], ["Si", 0.7534, 0.0044, 0.3465], ["Si", 0.7564, 0.5072, 0.3493], ["Ge", 0.0108, 0.2612, 0.351], ["Ge", 0.0058, 0.7592, 0.3497], ["Ge", 0.5037, 0.2538, 0.3503], ["Ge", 0.5057, 0.7572, 0.3513], ["Ge", 0.1264, 0.1236, 0.3055], ["Ge", 0.3736, 0.3764, 0.3055], ["Ge", 0.1264, 0.6236, 0.3055], ["Ge", 0.3736, 0.8764, 0.3055], ["Ge", 0.6264, 0.1236, 0.3055], ["Ge", 0.8736, 0.3764, 0.3055], ["Ge", 0.6264, 0.6236, 0.3055], ["Ge", 0.8736, 0.8764, 0.3055], ["Ge", 0.0014, 0.9986, 0.2609], ["Ge", 0.2486, 0.2514, 0.2609], ["Ge", 0.0014, 0.4986, 0.2609], ["Ge", 0.2486, 0.7514, 0.2609], ["Ge", 0.5014, 0.9986, 0.2609], ["Ge", 0.7486, 0.2514, 0.2609], ["Ge", 0.5014, 0.4986, 0.2609], ["Ge", 0.7486, 0.7514, 0.2609], ["Ge", 0.3736, 0.1236, 0.2173], ["Ge", 0.3736, 0.6236, 0.2173], ["Ge", 0.8736, 0.1236, 0.2173], ["Ge", 0.8736, 0.6236, 0.2173], ["Si", 0.1264, 0.3764, 0.2173], ["Si", 0.1264, 0.8764, 0.2173], ["Si", 0.6264, 0.3764, 0.2173], ["Si", 0.6264, 0.8764, 0.2173], ["Si", 0.2486, 0.9986, 0.1746], ["Si", 0.2486, 0.4986, 0.1746], ["Si", 0.7486, 0.9986, 0.1746], ["Si", 0.7486, 0.4986, 0.1746], ["Ge", 0.0014, 0.2514, 0.1746], ["Ge", 0.0014, 0.7514, 0.1746], ["Ge", 0.5014, 0.2514, 0.1746], ["Ge", 0.5014, 0.7514, 0.1746], ["Ge", 0.1264, 0.1236, 0.1309], ["Ge", 0.3736, 0.3764, 0.1309], ["Ge", 0.1264, 0.6236, 0.1309], ["Ge", 0.3736, 0.8764, 0.1309], ["Ge", 0.6264, 0.1236, 0.1309], ["Ge", 0.8736, 0.3764, 0.1309], ["Ge", 0.6264, 0.6236, 0.1309], ["Ge", 0.8736, 0.8764, 0.1309], ["Ge", 0.9998, 0.0015, 0.0858], ["Ge", 0.2509, 0.2452, 0.0848], ["Ge", 0.0102, 0.4922, 0.0841], ["Ge", 0.2526, 0.7456, 0.0833], ["Ge", 0.4984, 0.9997, 0.0864], ["Ge", 0.7535, 0.2459, 0.0847], ["Ge", 0.5049, 0.4974, 0.0842], ["Ge", 0.7563, 0.7424, 0.0884], ["Ge", 0.3634, 0.1079, 0.0385], ["Ge", 0.3747, 0.6129, 0.0377], ["Ge", 0.8754, 0.1198, 0.0385], ["Ge", 0.8779, 0.617, 0.0426], ["Si", 0.1318, 0.3625, 0.0386], ["Si", 0.1223, 0.8767, 0.0431], ["Si", 0.6425, 0.3779, 0.0408], ["Si", 0.6293, 0.8696, 0.0511], ["Si", 0.2056, 0.007, 0.9943], ["Si", 0.2725, 0.4625, 0.9951], ["Si", 0.756, 0.9686, 0.0062], ["Si", 0.7969, 0.4668, 0.998], ["Ge", 0.0043, 0.2394, 0.9906], ["Ge", 0.9759, 0.7731, 0.0005], ["Ge", 0.4865, 0.2666, 0.0052], ["Ge", 0.5213, 0.7459, 0.0041], ["O", 0.9056, 0.0166, 0.7877], ["Si", 0.2912, 0.2784, 0.5959], ["Si", 0.2336, 0.0014, 0.5825], ["O", 0.0168, 0.0757, 0.48], ["O", 0.9163, 0.6963, 0.5535], ["Si", 0.6703, 0.1432, 0.9402], ["Dy", 0.674, 0.7831, 0.6713], ["Dy", 0.1612, 0.3816, 0.8996], ["O", 0.0053, 0.5454, 0.7805], ["O", 0.8158, 0.9061, 0.582], ["O", 0.5684, 0.8214, 0.7349], ["O", 0.6024, 0.2456, 0.5449], ["O", 0.3011, 0.2282, 0.9097], ["O", 0.1544, 0.3075, 0.6108], ["O", 0.9643, 0.0203, 0.8916], ["Si", 0.9853, 0.163, 0.8862], ["O", 0.2416, 0.7299, 0.5414], ["Dy", 0.7817, 0.7082, 0.9325], ["Si", 0.3117, 0.8121, 0.8543], ["O", 0.4264, 0.0234, 0.9245], ["O", 0.8041, 0.8101, 0.7324], ["O", 0.6975, 0.5992, 0.6866], ["Dy", 0.0096, 0.254, 0.5029], ["O", 0.3926, 0.8045, 0.8986], ["Si", 0.4692, 0.4267, 0.6394], ["Dy", 0.6223, 0.8808, 0.5401], ["O", 0.7589, 0.2452, 0.9498], ["O", 0.3745, 0.9527, 0.7096], ["O", 0.1544, 0.0711, 0.7255], ["Dy", 0.8364, 0.3842, 0.9073], ["O", 0.7074, 0.8035, 0.8829], ["O", 0.5286, 0.3997, 0.6853], ["Dy", 0.5496, 0.0458, 0.7481], ["O", 0.8724, 0.2196, 0.8608], ["O", 0.5019, 0.3559, 0.7604], ["Si", 0.9756, 0.4381, 0.7501], ["O", 0.6436, 0.129, 0.8101], ["O", 0.4714, 0.1724, 0.7048], ["O", 0.5193, 0.9942, 0.4914], ["O", 0.3822, 0.3093, 0.6334], ["O", 0.9954, 0.7448, 0.9467], ["Dy", 0.3662, 0.7642, 0.7418], ["Dy", 0.7454, 0.3028, 0.589], ["Si", 0.6896, 0.7852, 0.7619], ["O", 0.3863, 0.3738, 0.9852], ["O", 0.1066, 0.1954, 0.862], ["O", 0.3102, 0.3497, 0.7116], ["O", 0.4239, 0.8545, 0.9811], ["O", 0.1141, 0.1074, 0.9804], ["O", 0.4516, 0.7913, 0.5455], ["O", 0.4042, 0.7712, 0.8179], ["Dy", 0.3533, 0.4544, 0.8006], ["O", 0.5884, 0.5298, 0.4804], ["O", 0.1943, 0.2631, 0.4832], ["O", 0.8512, 0.4514, 0.7246], ["O", 0.6433, 0.3173, 0.867], ["O", 0.6695, 0.0951, 0.8919], ["O", 0.3289, 0.8242, 0.4712], ["O", 0.0493, 0.6447, 0.6859], ["Dy", 0.1612, 0.2578, 0.7425], ["O", 0.2563, 0.732, 0.6776], ["Si", 0.3298, 0.8273, 0.5218], ["O", 0.3223, 0.581, 0.7488], ["O", 0.3546, 0.3243, 0.554], ["Dy", 0.9839, 0.9227, 0.7338], ["O", 0.9116, 0.3851, 0.9873], ["O", 0.7296, 0.449, 0.5469], ["O", 0.9986, 0.2469, 0.9302], ["O", 0.9548, 0.5405, 0.4872], ["Si", 0.374, 0.8953, 0.9374], ["O", 0.0792, 0.4202, 0.714], ["O", 0.6732, 0.0271, 0.9694], ["O", 0.9293, 0.4162, 0.6213], ["O", 0.2893, 0.9659, 0.5361], ["O", 0.5374, 0.0173, 0.5815], ["O", 0.7299, 0.3929, 0.7984], ["Si", 0.2668, 0.992, 0.7418], ["Si", 0.6564, 0.4417, 0.8383], ["Si", 0.4232, 0.1626, 0.9142], ["O", 0.6953, 0.7132, 0.5664], ["O", 0.9841, 0.3042, 0.7708], ["Dy", 0.0555, 0.6017, 0.8414], ["O", 0.5278, 0.5052, 0.8298], ["O", 0.38, 0.5405, 0.64], ["Si", 0.4489, 0.3099, 0.7167], ["O", 0.2325, 0.9266, 0.9499], ["O", 0.8388, 0.7279, 0.6333], ["O", 0.7262, 0.537, 0.8675], ["O", 0.469, 0.1682, 0.8646], ["O", 0.7698, 0.1648, 0.6404], ["Dy", 0.2758, 0.1336, 0.838], ["O", 0.8401, 0.8644, 0.9849], ["O", 0.9933, 0.4761, 0.8866], ["O", 0.0954, 0.0214, 0.5841], ["O", 0.1957, 0.7308, 0.8623], ["O", 0.2527, 0.9451, 0.857], ["O", 0.7026, 0.7705, 0.4836], ["O", 0.141, 0.6474, 0.4608], ["Dy", 0.9412, 0.009, 0.6209], ["O", 0.6455, 0.1538, 0.4522], ["O", 0.644, 0.9974, 0.6812], ["O", 0.2194, 0.485, 0.8476], ["Dy", 0.6612, 0.4823, 0.7397], ["Si", 0.1173, 0.7459, 0.6577], ["O", 0.8947, 0.8773, 0.4509], ["Dy", 0.4548, 0.1287, 0.5379], ["O", 0.7248, 0.1612, 0.7289], ["Dy", 0.5931, 0.704, 0.8429], ["O", 0.138, 0.6869, 0.6116], ["O", 0.0495, 0.8729, 0.6627], ["Dy", 0.2292, 0.5302, 0.6927], ["O", 0.3048, 0.1308, 0.5917], ["Dy", 0.463, 0.9996, 0.6448], ["Dy", 0.0828, 0.8615, 0.8984], ["O", 0.2089, 0.494, 0.9527], ["Dy", 0.8292, 0.2018, 0.7891], ["O", 0.8838, 0.0282, 0.688], ["Dy", 0.8835, 0.5568, 0.6669], ["O", 0.6784, 0.8648, 0.8036], ["O", 0.618, 0.7095, 0.9647], ["O", 0.5719, 0.4287, 0.6054], ["O", 0.9453, 0.2368, 0.5719], ["O", 0.666, 0.6498, 0.7786], ["Dy", 0.7728, 0.5961, 0.5112], ["O", 0.8564, 0.3041, 0.4666], ["O", 0.5307, 0.21, 0.9462], ["Si", 0.0235, 0.35, 0.5908], ["O", 0.2008, 0.8681, 0.7558], ["Si", 0.754, 0.0966, 0.6847], ["Si", 0.6129, 0.1788, 0.855], ["Dy", 0.8274, 0.9243, 0.846], ["O", 0.2954, 0.9162, 0.6161], ["O", 0.3504, 0.0517, 0.7782], ["Dy", 0.3514, 0.7266, 0.6107], ["O", 0.2647, 0.2817, 0.7961], ["O", 0.0648, 0.4265, 0.5508], ["O", 0.9544, 0.7836, 0.8566], ["O", 0.5058, 0.8105, 0.6412], ["Si", 0.8224, 0.76, 0.5846], ["Dy", 0.0847, 0.6189, 0.5407], ["O", 0.761, 0.5179, 0.9527], ["O", 0.4057, 0.3809, 0.4604], ["Dy", 0.5345, 0.4189, 0.5364]]}, "structure_after_r2scan": {"lattice_angstrom": [[11.229, 0.0, 0.0], [0.0, 11.229, 0.0], [0.0, 0.0, 32.157]], "sites_fractional": [["Ge", 0.9813, 0.9921, 0.4361], ["Ge", 0.2677, 0.2919, 0.4401], ["Ge", 0.014, 0.5441, 0.4377], ["Ge", 0.2336, 0.739, 0.4331], ["Ge", 0.5337, 0.0351, 0.4388], ["Ge", 0.7484, 0.2423, 0.4301], ["Ge", 0.498, 0.4792, 0.4358], ["Ge", 0.7632, 0.7923, 0.4359], ["Ge", 0.3708, 0.1323, 0.3986], ["Ge", 0.3771, 0.6213, 0.3942], ["Ge", 0.8754, 0.1206, 0.3881], ["Ge", 0.8656, 0.6366, 0.3931], ["Si", 0.1295, 0.3949, 0.395], ["Si", 0.1258, 0.8847, 0.3936], ["Si", 0.6309, 0.3773, 0.3897], ["Si", 0.6275, 0.8931, 0.3918], ["Si", 0.2528, 0.0035, 0.3514], ["Si", 0.2516, 0.5038, 0.3488], ["Si", 0.7503, 0.0016, 0.3464], ["Si", 0.7515, 0.503, 0.349], ["Ge", 0.0073, 0.2576, 0.3509], ["Ge", 0.0023, 0.7566, 0.3499], ["Ge", 0.4997, 0.25, 0.3502], ["Ge", 0.5037, 0.7548, 0.3514], ["Ge", 0.1264, 0.1236, 0.3055], ["Ge", 0.3736, 0.3764, 0.3055], ["Ge", 0.1264, 0.6236, 0.3055], ["Ge", 0.3736, 0.8764, 0.3055], ["Ge", 0.6264, 0.1236, 0.3055], ["Ge", 0.8736, 0.3764, 0.3055], ["Ge", 0.6264, 0.6236, 0.3055], ["Ge", 0.8736, 0.8764, 0.3055], ["Ge", 0.0014, 0.9986, 0.2609], ["Ge", 0.2486, 0.2514, 0.2609], ["Ge", 0.0014, 0.4986, 0.2609], ["Ge", 0.2486, 0.7514, 0.2609], ["Ge", 0.5014, 0.9986, 0.2609], ["Ge", 0.7486, 0.2514, 0.2609], ["Ge", 0.5014, 0.4986, 0.2609], ["Ge", 0.7486, 0.7514, 0.2609], ["Ge", 0.3736, 0.1236, 0.2173], ["Ge", 0.3736, 0.6236, 0.2173], ["Ge", 0.8736, 0.1236, 0.2173], ["Ge", 0.8736, 0.6236, 0.2173], ["Si", 0.1264, 0.3764, 0.2173], ["Si", 0.1264, 0.8764, 0.2173], ["Si", 0.6264, 0.3764, 0.2173], ["Si", 0.6264, 0.8764, 0.2173], ["Si", 0.2486, 0.9986, 0.1746], ["Si", 0.2486, 0.4986, 0.1746], ["Si", 0.7486, 0.9986, 0.1746], ["Si", 0.7486, 0.4986, 0.1746], ["Ge", 0.0014, 0.2514, 0.1746], ["Ge", 0.0014, 0.7514, 0.1746], ["Ge", 0.5014, 0.2514, 0.1746], ["Ge", 0.5014, 0.7514, 0.1746], ["Ge", 0.1264, 0.1236, 0.1309], ["Ge", 0.3736, 0.3764, 0.1309], ["Ge", 0.1264, 0.6236, 0.1309], ["Ge", 0.3736, 0.8764, 0.1309], ["Ge", 0.6264, 0.1236, 0.1309], ["Ge", 0.8736, 0.3764, 0.1309], ["Ge", 0.6264, 0.6236, 0.1309], ["Ge", 0.8736, 0.8764, 0.1309], ["Ge", 0.9987, 0.0006, 0.0862], ["Ge", 0.2496, 0.2441, 0.0848], ["Ge", 0.008, 0.4924, 0.0844], ["Ge", 0.2537, 0.7446, 0.0836], ["Ge", 0.4971, 0.9987, 0.0866], ["Ge", 0.7522, 0.2466, 0.0859], ["Ge", 0.5021, 0.4993, 0.0843], ["Ge", 0.7544, 0.743, 0.0889], ["Ge", 0.3585, 0.1012, 0.038], ["Ge", 0.3748, 0.6151, 0.0359], ["Ge", 0.8702, 0.1182, 0.0397], ["Ge", 0.8699, 0.6135, 0.0428], ["Si", 0.1283, 0.3615, 0.0389], ["Si", 0.1166, 0.8691, 0.0439], ["Si", 0.6368, 0.3752, 0.0422], ["Si", 0.6262, 0.8676, 0.0509], ["Si", 0.1967, 0.9996, 0.9955], ["Si", 0.2689, 0.461, 0.9962], ["Si", 0.7532, 0.9676, 0.0073], ["Si", 0.7892, 0.4603, 0.9992], ["Ge", 0.9993, 0.2341, 0.9927], ["Ge", 0.9654, 0.7687, 0.0015], ["Ge", 0.4782, 0.2638, 0.0092], ["Ge", 0.5289, 0.7439, 0.0019], ["O", 0.8827, 0.009, 0.791], ["Si", 0.2721, 0.2642, 0.5967], ["Si", 0.2121, 0.9867, 0.583], ["O", 0.0062, 0.0735, 0.4806], ["O", 0.8947, 0.6793, 0.5553], ["Si", 0.6566, 0.1378, 0.9419], ["Dy", 0.6519, 0.7813, 0.6723], ["Dy", 0.1451, 0.3791, 0.902], ["O", 0.9754, 0.5383, 0.7833], ["O", 0.7915, 0.8936, 0.5771], ["O", 0.5456, 0.8191, 0.736], ["O", 0.5849, 0.2321, 0.5442], ["O", 0.2842, 0.2286, 0.9149], ["O", 0.1359, 0.2956, 0.6109], ["O", 0.9473, 0.0133, 0.8935], ["Si", 0.9719, 0.1551, 0.8876], ["O", 0.2284, 0.7146, 0.5431], ["Dy", 0.782, 0.6833, 0.9236], ["Si", 0.2861, 0.8085, 0.8534], ["O", 0.4044, 0.0208, 0.9198], ["O", 0.7811, 0.807, 0.7349], ["O", 0.678, 0.5982, 0.6868], ["Dy", 0.9967, 0.2514, 0.5026], ["O", 0.375, 0.7994, 0.8961], ["Si", 0.4477, 0.4118, 0.6392], ["Dy", 0.6052, 0.8705, 0.5387], ["O", 0.7443, 0.2406, 0.9519], ["O", 0.3478, 0.9509, 0.7107], ["O", 0.1257, 0.0648, 0.7304], ["Dy", 0.8205, 0.3716, 0.9076], ["O", 0.6807, 0.7993, 0.8842], ["O", 0.5056, 0.3948, 0.6862], ["Dy", 0.5284, 0.0383, 0.7495], ["O", 0.8591, 0.2106, 0.8619], ["O", 0.4836, 0.3602, 0.7622], ["Si", 0.9534, 0.4323, 0.7514], ["O", 0.6205, 0.1291, 0.8121], ["O", 0.4547, 0.1696, 0.7095], ["O", 0.5066, 0.9882, 0.4911], ["O", 0.3619, 0.292, 0.6352], ["O", 0.9836, 0.7335, 0.9481], ["Dy", 0.3437, 0.758, 0.7407], ["Dy", 0.7272, 0.2867, 0.5873], ["Si", 0.6651, 0.7819, 0.7635], ["O", 0.3827, 0.3715, 0.9877], ["O", 0.0935, 0.188, 0.8639], ["O", 0.29, 0.3402, 0.7146], ["O", 0.4357, 0.8516, 0.9756], ["O", 0.105, 0.0988, 0.9805], ["O", 0.4356, 0.7813, 0.5474], ["O", 0.3767, 0.7673, 0.8166], ["Dy", 0.3367, 0.4541, 0.803], ["O", 0.5759, 0.522, 0.4811], ["O", 0.1827, 0.2606, 0.4833], ["O", 0.8332, 0.4478, 0.7235], ["O", 0.6353, 0.3181, 0.8687], ["O", 0.6523, 0.0939, 0.893], ["O", 0.3171, 0.8111, 0.4728], ["O", 0.0307, 0.6283, 0.686], ["Dy", 0.1427, 0.2516, 0.7477], ["O", 0.239, 0.718, 0.6792], ["Si", 0.3141, 0.8136, 0.5229], ["O", 0.3031, 0.5732, 0.7498], ["O", 0.3394, 0.3097, 0.5555], ["Dy", 0.9588, 0.9207, 0.7359], ["O", 0.9048, 0.3773, 0.9922], ["O", 0.7098, 0.4392, 0.5478], ["O", 0.9839, 0.2403, 0.9315], ["O", 0.9436, 0.5335, 0.4867], ["Si", 0.3649, 0.8904, 0.9357], ["O", 0.065, 0.4135, 0.7189], ["O", 0.6676, 0.0212, 0.9702], ["O", 0.9178, 0.4116, 0.6229], ["O", 0.2688, 0.9508, 0.5369], ["O", 0.5169, 0.0054, 0.5819], ["O", 0.7111, 0.3959, 0.7996], ["Si", 0.2413, 0.9852, 0.744], ["Si", 0.6422, 0.445, 0.8402], ["Si", 0.4068, 0.1633, 0.917], ["O", 0.6715, 0.6981, 0.5671], ["O", 0.9595, 0.2981, 0.7724], ["Dy", 0.0329, 0.5942, 0.8433], ["O", 0.5107, 0.5053, 0.8349], ["O", 0.3563, 0.5246, 0.6389], ["Si", 0.4303, 0.3072, 0.7194], ["O", 0.2255, 0.9148, 0.9522], ["O", 0.8229, 0.7378, 0.6335], ["O", 0.716, 0.5375, 0.8697], ["O", 0.4523, 0.181, 0.8676], ["O", 0.7331, 0.1735, 0.6445], ["Dy", 0.2637, 0.1288, 0.8411], ["O", 0.8468, 0.8741, 0.9866], ["O", 0.9756, 0.4746, 0.891], ["O", 0.0728, 0.0009, 0.5857], ["O", 0.1708, 0.7272, 0.8626], ["O", 0.2273, 0.9403, 0.8575], ["O", 0.6954, 0.7625, 0.4843], ["O", 0.1288, 0.6433, 0.4604], ["Dy", 0.9248, 0.9601, 0.6232], ["O", 0.6363, 0.1493, 0.4531], ["O", 0.6191, 0.9918, 0.6817], ["O", 0.1965, 0.4824, 0.8491], ["Dy", 0.6428, 0.4809, 0.74], ["Si", 0.1008, 0.7321, 0.6601], ["O", 0.8918, 0.8696, 0.453], ["Dy", 0.4355, 0.1169, 0.5379], ["O", 0.7064, 0.1455, 0.7317], ["Dy", 0.5621, 0.708, 0.8442], ["O", 0.1186, 0.6848, 0.6127], ["O", 0.0346, 0.8586, 0.6682], ["Dy", 0.2122, 0.5168, 0.6938], ["O", 0.2821, 0.1164, 0.5918], ["Dy", 0.4395, 0.9898, 0.6448], ["Dy", 0.0632, 0.8549, 0.9013], ["O", 0.2075, 0.4897, 0.953], ["Dy", 0.8079, 0.1928, 0.7907], ["O", 0.8579, 0.0172, 0.686], ["Dy", 0.8618, 0.5526, 0.6654], ["O", 0.6538, 0.8621, 0.8053], ["O", 0.6342, 0.7017, 0.9661], ["O", 0.5507, 0.412, 0.6054], ["O", 0.926, 0.2387, 0.5698], ["O", 0.6391, 0.6468, 0.7801], ["Dy", 0.7567, 0.5815, 0.5098], ["O", 0.8409, 0.3022, 0.4683], ["O", 0.517, 0.1998, 0.9492], ["Si", 0.007, 0.3451, 0.5909], ["O", 0.1784, 0.8588, 0.7568], ["Si", 0.7292, 0.0913, 0.6852], ["Si", 0.5953, 0.1814, 0.857], ["Dy", 0.8016, 0.9197, 0.8502], ["O", 0.2744, 0.9029, 0.6171], ["O", 0.3243, 0.0457, 0.7805], ["Dy", 0.3312, 0.7134, 0.6108], ["O", 0.2516, 0.2799, 0.8002], ["O", 0.0546, 0.4239, 0.5523], ["O", 0.9222, 0.7719, 0.8648], ["O", 0.4807, 0.8014, 0.6444], ["Si", 0.7975, 0.7484, 0.5833], ["Dy", 0.0661, 0.6116, 0.5393], ["O", 0.7543, 0.5038, 0.9532], ["O", 0.3975, 0.374, 0.4616], ["Dy", 0.5177, 0.4064, 0.5359]]}, "definitions": "The barrier for holes is the channel's valence edge less the insulator's, and that for electrons is the insulator's conduction edge less the channel's. By our own rule, the glass's valence edge passes over one filled level for every 20 anions, which in oxides usually puts it 0.2 to 0.7 eV under the highest, and with nitrogen can put it further. Its conduction edge passes over up to as many empty levels that are spread over fewer than ten atoms.", "run_times": ["r²SCAN and HSE06 on the channel's crystal in our DFT code (8 atoms): 227 s on 16 vCPUs (AMD EPYC).", "melt, quench and vibrations of the glass with PET-MAD, 6 runs (108 atoms): 1,056 to 2,107 s each on 4 vCPUs (AMD EPYC, Intel Xeon).", "r²SCAN relaxation of the glass in our DFT code, 6 runs (108 atoms): 201 to 553 s each on 16 vCPUs (AMD EPYC, Intel Xeon).", "levels of the glass in our DFT code, once with HSE06 and twice with dielectric-dependent PBE0, 6 runs (108 atoms): 202 to 467 s each on 16 vCPUs (AMD EPYC, Intel Xeon).", "melt and quench of the insulator on the channel with PET-MAD, 10 runs (231 atoms): 1,111 to 1,419 s each on 16 vCPUs (AMD EPYC, Intel Xeon).", "r²SCAN relaxation of the stack in our DFT code, 10 runs (231 atoms): 155 to 488 s each on 16 vCPUs (AMD EPYC, Intel Xeon)."]}